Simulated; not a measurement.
{"formula": "Ba2ZnNpO6", "space_group": "Fm-3m", "property": "refractive index and optical absorption", "method": {"name": "r²SCAN by independent particles, moved to HSE06's gap, without excitons, local fields, phonons or spin–orbit coupling", "program": "dft", "known_error": "We have no test on magnets, and in our tests on 54 other crystals with direct gaps over 1.2 eV, it missed the refractive index measured below the gap by 3% on average."}, "notes": ["In a magnet one shift for all transitions is crude, and those within an ion's own shell, which colour many such crystals, are missing. Its magnetic order, with its orbitals, has less symmetry than the given structure, and so adds to any difference between polarisations. Domains, or warmth, would average that part out. With Np, spin–orbit coupling could lower the edge by anything from almost nothing to about 1.2 eV, and no value from this spectrum is corrected for that. If p, d or f levels of Np form a band edge, spin–orbit coupling mixes them, which can brighten a weak or forbidden transition, though not one that parity forbids. r²SCAN misplaces the f levels of Np, so the transitions from or to them are unreliable.", "Spin–orbit coupling, which is left out, splits a partly filled f shell, and may change the gap and this spectrum markedly.", "The onsets share the error of HSE06's gap. We have no test on such magnets, and in our tests on four magnetic dioxides of actinides HSE06 missed the measured gap by 0.3 eV on average.", "The remaining notes are on the crystal's structure and ground state.", "A partly filled 5f shell has several states in r²SCAN, and a calculation can end in one that is up to 0.1 eV per atom above the lowest, with another gap and another ranking of the magnetic orders.", "The ground state's moments on neptunium are the spins alone, without the orbital moments that spin–orbit coupling brings. The real moments on neptunium, and their order, may be quite different, or they may vanish.", "r²SCAN puts the filled 5f levels of neptunium too high and the empty ones too low, so the real gap may be much wider than r²SCAN's, as it was by 1.5 to 2 eV in our tests of three dioxides.", "With spin–orbit coupling a gap in r²SCAN is usually too narrow, so it needn't be nearer the real one than the gap without.", "r²SCAN can choose the wrong magnetic order, or give one to a crystal that really has none."], "caution": "Some of these results are doubtful; see the notes after them.", "values": {"refractive_index_at_long_wavelengths": 2.12, "electronic_permittivity": 4.51, "refractive_index_at_589_nm": 2.19, "abbe_number": 25, "onset_of_direct_absorption_at_1_per_μm_eV": 4.07, "onset_above_band_gap_eV": 0.32, "onset_of_direct_absorption_at_10_per_μm_eV": 4.44, "direct_absorption_at_589_nm_per_μm": 0, "efficiency_of_an_ideal_solar_cell_0.5_μm_thick_by_direct_absorption_percent": 0.0}, "structure": {"cell": {"a": 8.359}, "sites": [["Ba", "8c", 0.25, 0.25, 0.25], ["Zn", "4a", 0, 0, 0], ["Np", "4b", 0.5, 0.5, 0.5], ["O", "24e", 0.2531, 0, 0]], "relaxed_in": "r²SCAN", "starting_structure": "a calculated one from the Alexandria database"}, "ground_state": {"method": "r²SCAN", "program": "dft", "energy_above_hull_meV_per_atom": 0, "magnetic_order": "antiferromagnetic"}, "notes_on_the_results": {"notes": ["Every transition is moved up by 1.38 eV, which makes the least direct gap 3.75 eV, as in HSE06. That is also its band gap.", "The transition across r²SCAN's least direct gap is forbidden or nearly so: its Kane energy 2|p|²/m is under 0.01 eV. The first transition at that point whose mean Kane energy is 1 eV or more lies 1.68 eV higher.", "Direct absorption that is under 1 per μm, but can still matter in a thick piece, begins at the least direct gap of 3.75 eV.", "The polarisations' onsets lie close together: their spread, from where one reaches 1 per μm to where all do, is 0.01 eV.", "Up to 11 eV, the mean ε₂, smoothed by 0.1 eV, has peaks of 3.9 at 5.1 eV, 4.5 at 6.0 eV, 5.1 at 6.6 eV and 5.0 at 9.9 eV.", "The order of its spins splits polarisations that the given structure makes alike, so the spread of the onsets is unsure, and the birefringence may owe something to that order."]}, "run_times": {"this_property": ["HSE06 single point with band energies, 2 runs (20 atoms, 32 k-points, bands at 2 k-points, spin-polarised): 1.8 to 4.0 min each on 16 vCPUs.", "PBEsol+U single point, 2 runs (20 atoms, 8 k-points, spin-polarised): 6 to 7 s each on 4 vCPUs (AMD EPYC).", "PBEsol+U search for the lowest filling of the orbitals (20 atoms, 8 k-points, spin-polarised, light settings): 4 s on 4 vCPUs (AMD EPYC).", "r²SCAN single point with independent-particle optics, 2 runs (20 atoms, 216 k-points, spin-polarised): 60 s (1 k-point for the optics, 74 empty bands) and 13 min (106 empty bands, k·p interpolation between the k-points) on 16 vCPUs (Intel Xeon).", "Together these used 5.3 vCPU-hours."]}}